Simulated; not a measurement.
{"formula": "Zn2NiSbO6", "space_group": "P2_1/m", "property": "effective masses", "method": {"name": "r²SCAN+U without spin–orbit coupling or phonons, as the bare bands' conductivity masses, averaged over each edge's carriers at 300 K", "program": "The DFT code and BoltzTraP2 26.3.1", "known_error": "Our tests don't cover masses that fail their checks, or that are from a gap under 0.1 eV."}, "notes": ["These masses can depend strongly on the U, and with the same U two codes differed by a quarter in one of our tests. Real carriers in such a crystal may hop as small polarons, which are left out.", "The remaining notes are on the crystal's structure and ground state.", "In our tests on oxides, the gap in r²SCAN with a U missed measured ones by 0.5 eV on average, and was about as often too wide as too narrow.", "r²SCAN+U can choose the wrong magnetic order, or give one to a crystal that really has none."], "caution": "Some of these results are doubtful; see the notes after them.", "values": {"electron_mass_mₑ": null, "hole_mass_mₑ": null}, "structure": {"cell": {"a": 5.186, "b": 7.522, "c": 5.219, "beta": 93.46}, "sites": [["Zn", "2e", 0.0174, 0.25, 0.5341], ["Zn", "2e", 0.5568, 0.25, 0.0203], ["Ni", "2a", 0, 0, 0], ["Sb", "2d", 0.5, 0, 0.5], ["O", "2e", 0.4152, 0.25, 0.6268], ["O", "2e", 0.9199, 0.25, 0.8941], ["O", "4f", 0.1895, 0.5698, 0.6642], ["O", "4f", 0.3204, 0.0624, 0.1674]], "relaxed_in": "r²SCAN+U (U = 2.4 eV on Ni)", "starting_structure": "a calculated one from the Alexandria database"}, "ground_state": {"method": "r²SCAN+U", "program": "dft", "energy_above_hull_meV_per_atom": 134, "magnetic_order": "antiferromagnetic", "kind_of_order_is_decided_in_this_method": false}, "notes_on_the_results": {"notes": ["Carrier masses, by BoltzTraP2 on the DFT code's bands in r²SCAN+U without spin–orbit coupling, whose gap is 0.06 eV. They are averaged over the carriers in all of a band edge's valleys at 300 K, with one relaxation time. The figures in these notes are only a guide, and aren't given as values.", "Electrons: 0.85 mₑ along b, 1.12 along [101] and 31.1 along [10−1], with a harmonic mean of 1.43. Their density-of-states mass, with all bands and valleys, is 2.21 mₑ. At the edge's own wavevector, the next band of its spin lies 1.36 eV higher. Among the states within 0.1 eV of the edge, that vertical distance falls to about 1.14 eV.", "Holes: 2.09 mₑ at 21° from a, 2.57 along b and 2.59 at 21° from the normal to the ab plane, with a harmonic mean of 2.39. Their density-of-states mass, with all bands and valleys, is 2.23 mₑ. At the edge's own wavevector, the next band of its spin lies 0.33 eV lower. Among the states within 0.1 eV of the edge, that vertical distance falls to about 0.15 eV.", "The magnetic cell is twice as large as the crystal's primitive cell. That folds the bands, so the next band can be the same one, brought from another wavevector.", "With a gap under 0.1 eV the masses are unsure, since a slight error in the levels could close it, or change a light mass greatly.", "The remaining notes are on the crystal's structure and ground state.", "The magnetic order is undecided, since the lowest states are too close to rank with confidence.", "The ground state's band edges weren't searched for again with spin–orbit coupling, so its gap with that may be too wide."]}, "run_times": {"this_property": ["r²SCAN+U single point with band energies, 8 runs (40 atoms, 240 k-points, spin-polarised): from 74 s (bands at 46 k-points) to 2.5 min (bands at 160 k-points) on 16 vCPUs (AMD EPYC), summing to 17 min.", "BoltzTraP2, band interpolation and Boltzmann transport (40 atoms, 14 bands, 548 irreducible k-points): 8 s on 4 vCPUs (AMD EPYC).", "Together these used 4.4 vCPU-hours."]}}